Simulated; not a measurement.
{"formula": "TiV4W3", "space_group": "P4/mmm", "property": "relaxed structure and formation energy", "method": {"name": "r²SCAN", "program": "dft", "known_error": "On magnetic metals in our tests, it missed measured formation enthalpies by 0.08 eV per atom and volumes by 2% on average. Its competing phases and elements may have used any of our builds. Put on one zero, their energies agreed within 0.13 meV per atom in nine of ten, but about one magnetic run in fifty ended in another state."}, "notes": ["A learned potential took the relaxation's first steps, and DFT finished it. No distortion of lower symmetry was looked for, except any that an order of spins or orbitals brings, so the crystal may be unstable against one.", "The values with spin–orbit coupling rest on a further run, with no atom moved and the spins started along c. All the others leave it out.", "The hull is built from a list of measured and predicted phases of these elements, in the same method. Most of those were relaxed by a learned potential and then loosely by DFT, which in a few left the potential's cell as it was.", "In our tests the cohesive energies of 22 transition metals missed by 0.4 eV per atom on average, and a compound carries its elements' errors in proportion.", "The states at the Fermi level are averaged over about 0.1 eV.", "A label such as W1 counts that element's sites, in the structure's order.", "The formation energy is relative to ω-Ti (lower in r²SCAN than its usual form), bcc V and bcc W.", "Our list of phases has no other structure of this formula, so none was compared."], "caution": "Some of these results are doubtful; see the notes after them.", "values": {"formation_energy_eV_per_atom": -0.037, "energy_above_hull_meV_per_atom": 29, "cohesive_energy_eV_per_atom": 5.95, "band_gap_eV": 0.0, "states_at_fermi_level_per_eV_per_atom": 1.0, "unenhanced_sommerfeld_coefficient_mJ_per_K2_per_mol_of_atoms": 2.35, "density_g_per_cm3": 11.41, "volume_Å3_per_atom": 14.61, "magnetic_order": "ferromagnetic", "kind_of_order_is_decided_in_this_method": false, "net_moment_μB_per_formula_unit": 2.32, "formation_energy_with_spin_orbit_eV_per_atom": -0.029, "band_gap_with_spin_orbit_eV": 0.0, "states_at_fermi_level_with_spin_orbit_per_eV_per_atom": 1.0, "dimensions_of_bonding": 3, "is_polar": false, "nearest_neighbours_Å": {"V–W": 2.65, "Ti–V": 2.68}, "neighbours": {"Ti": "8 V at 2.68 Å and 6 W at 3.08 Å", "V": "6 W (4 at 2.65 and 2 at 2.68 Å), 2 Ti at 2.68 Å and 6 V (1 at 3.02, 4 at 3.08 and 1 at 3.14 Å)", "W1": "8 V at 2.65 Å, 4 W at 3.08 Å and 2 Ti at 3.08 Å", "W2": "8 V at 2.68 Å, 4 Ti at 3.08 Å and 2 W at 3.08 Å", "W3": "8 V at 2.65 Å and 6 W at 3.08 Å"}, "lowest_mixture_of_other_formulas": [{"formula": "V4W5", "space_group": "C2/m", "share_of_atoms": 0.675, "formation_energy_eV_per_atom": -0.09, "structure_is_from": "OQMD"}, {"formula": "TiV2", "space_group": "I4/mmm", "share_of_atoms": 0.3, "formation_energy_eV_per_atom": -0.016, "structure_is_from": "Alexandria"}, {"formula": "Ti", "share_of_atoms": 0.025}], "energy_above_that_mixture_meV_per_atom": 29}, "structure": {"cell": {"a": 4.355, "c": 6.16}, "sites": [["Ti", "1a", 0, 0, 0], ["V", "4i", 0, 0.5, 0.255], ["W", "1b", 0, 0, 0.5], ["W", "1c", 0.5, 0.5, 0], ["W", "1d", 0.5, 0.5, 0.5]], "relaxed_in": "r²SCAN", "before_relaxation": {"source": "a calculated one from the Alexandria database", "space_group": "P4/mmm", "cell": {"a": 4.363, "c": 6.209}, "sites": [["Ti", "1a", 0, 0, 0], ["V", "4i", 0, 0.5, 0.2543], ["W", "1b", 0, 0, 0.5], ["W", "1c", 0.5, 0.5, 0], ["W", "1d", 0.5, 0.5, 0.5]]}}, "notes_on_the_results": {"notes": ["The magnetic order is undecided, since the lowest states are too close to rank with confidence. DFT often gives a metal weak moments that the real one lacks, so this one's may not be real."]}, "run_times": {"relaxation_and_ground_state": ["The learned potential PET-OMat, first guess at the structure, which DFT may not use (8 atoms): 10 s on 4 vCPUs (AMD EPYC).", "r²SCAN single point, 15 runs: from 8 s (8 atoms, 256 k-points, light settings) to 58 s (16 atoms, 128 k-points, spin-polarised, light settings) on 4 vCPUs (AMD EPYC), summing to 5.8 min.", "r²SCAN single point, 2 runs (16 atoms, spin-polarised): 16 s (128 k-points, light settings) and 20 s (384 k-points) on 16 vCPUs (AMD EPYC).", "r²SCAN relaxation, 2 runs (spin-polarised, 5 steps): 9 s (8 atoms, 360 k-points) and 35 s (16 atoms, 384 k-points) on 16 vCPUs (AMD EPYC).", "r²SCAN single point, 3 runs (16 atoms, 128 k-points, spin-polarised, light settings): 73 to 97 s each on 16 vCPUs (AMD EPYC), summing to 4.1 min.", "r²SCAN single point with band energies (8 atoms, 768 k-points, bands at 186 k-points, spin-polarised): 18 s on 16 vCPUs (AMD EPYC).", "r²SCAN single point with density of states (8 atoms, 245 k-points, 1,960-point k-mesh for the density of states, spin-polarised): 10 s on 16 vCPUs (AMD EPYC).", "r²SCAN+SOC single point with density of states (8 atoms, 245 k-points, 1,960-point k-mesh for the density of states): 25 s on 16 vCPUs (AMD EPYC).", "Together these used 2.1 vCPU-hours."]}}